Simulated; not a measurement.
{"formula": "LaMg3Al2", "space_group": "Immm", "property": "relaxed structure and formation energy", "method": {"name": "r²SCAN", "program": "dft", "known_error": "On alloys and other crystals with few anions or none in our tests, it missed measured formation enthalpies by 0.05 eV per atom and volumes by 1.5% on average. Its competing phases and elements may have used any of our builds. Put on one zero, their energies agreed within 0.13 meV per atom in nine of ten, but about one magnetic run in fifty ended in another state."}, "notes": ["A learned potential took the relaxation's first steps, and DFT finished it. No distortion of lower symmetry was looked for, except any that an order of spins or orbitals brings, so the crystal may be unstable against one.", "The hull is built from a list of measured and predicted phases of these elements, in the same method. Most of those were relaxed by a learned potential and then loosely by DFT, which in a few left the potential's cell as it was.", "The states at the Fermi level are averaged over about 0.1 eV.", "A label such as Mg1 counts that element's sites, in the structure's order.", "The formation energy is relative to double hcp La, hcp Mg and fcc Al.", "Our list of phases has no other structure of this formula, so none was compared."], "values": {"formation_energy_eV_per_atom": -0.183, "energy_above_hull_meV_per_atom": 88, "cohesive_energy_eV_per_atom": 2.89, "band_gap_eV": 0.0, "states_at_fermi_level_per_eV_per_atom": 0.24, "unenhanced_sommerfeld_coefficient_mJ_per_K2_per_mol_of_atoms": 0.56, "density_g_per_cm3": 3.02, "volume_Å3_per_atom": 24.39, "magnetic_order": "none", "dimensions_of_bonding": 3, "is_polar": false, "nearest_neighbours_Å": {"Al–Al": 2.53, "Mg–Al": 2.78, "La–Al": 3.3}, "neighbours": {"La": "6 Al (4 at 3.30 and 2 at 3.44 Å), 8 Mg (2 at 3.38, 2 at 3.44 and 4 at 3.54 Å) and 1 La at 3.91 Å", "Mg1": "4 Al (2 at 2.82 and 2 at 3.20 Å), 5 Mg (1 at 2.84 and 4 at 3.39 Å) and 2 La at 3.44 Å", "Mg2": "4 Al (1 at 2.78, 2 at 2.90 and 1 at 3.30 Å), 5 Mg (1 at 3.29, 2 at 3.39 and 2 at 3.53 Å) and 3 La (1 at 3.38 and 2 at 3.54 Å)", "Al1": "1 Al at 2.53 Å, 4 Mg (2 at 2.78 and 2 at 2.82 Å) and 4 La at 3.30 Å", "Al2": "8 Mg (4 at 2.90, 2 at 3.20 and 2 at 3.30 Å) and 2 La at 3.44 Å"}, "lowest_mixture_of_other_formulas": [{"formula": "LaAl2", "space_group": "Fd-3m", "share_of_atoms": 0.5, "formation_energy_eV_per_atom": -0.541, "structure_is_from": "the Materials Project"}, {"formula": "Mg", "share_of_atoms": 0.5}], "energy_above_that_mixture_meV_per_atom": 88}, "structure": {"cell": {"a": 4.689, "b": 8.497, "c": 14.692}, "sites": [["La", "4i", 0, 0, 0.1329], ["Mg", "4g", 0, 0.3329, 0], ["Mg", "8l", 0, 0.1937, 0.3339], ["Al", "4h", 0, 0.3512, 0.5], ["Al", "4j", 0.5, 0, 0.3045]], "relaxed_in": "r²SCAN", "before_relaxation": {"source": "a calculated one from the Alexandria database", "space_group": "Immm", "cell": {"a": 4.685, "b": 8.532, "c": 14.686}, "sites": [["La", "4i", 0, 0, 0.1327], ["Mg", "4g", 0, 0.3336, 0], ["Mg", "8l", 0, 0.194, 0.3338], ["Al", "4h", 0, 0.3512, 0.5], ["Al", "4j", 0.5, 0, 0.3019]]}}, "notes_on_the_results": {"notes": ["No lower state came from starting with parallel or opposed spins.", "Its electrons could fill whole bands, but these overlap the next by at least 0.78 eV."]}, "run_times": {"relaxation_and_ground_state": ["The learned potential PET-MAD, first guess at the structure, which DFT may not use (12 atoms): 11 s on 4 vCPUs (AMD EPYC).", "r²SCAN single point, 7 runs (12 atoms): from 11 s (120 k-points, light settings) to 30 s (120 k-points, spin-polarised, light settings) on 4 vCPUs, summing to 2.1 min.", "r²SCAN single point, 4 runs (24 atoms, spin-polarised, light settings): from 11 s to 13 s (both of those: 60 k-points) on 16 vCPUs (AMD EPYC), summing to 48 s.", "r²SCAN relaxation (12 atoms, 135 k-points, 6 steps): 11 s on 16 vCPUs (AMD EPYC).", "r²SCAN single point with band energies, 4 runs (12 atoms, 192 k-points): from 9 s (bands at 49 k-points) to 18 s (bands at 481 k-points) on 16 vCPUs, summing to 47 s.", "Together these used 37 vCPU-minutes."]}}